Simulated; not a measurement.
{"subject": "Segregation of Al in place of Ni to the coincidence interface of Si-terminated NiSi2(111) with O-terminated α-quartz SiO2(0001)", "series": ["Guests in place of Ni at the coincidence interface of Si-terminated NiSi2(111) with O-terminated α-quartz SiO2(0001), in which the guest changes", "Al in place of Ni at the interfaces of NiSi2 (fluorite), in which the other material or the faces that meet changes"], "method": "Plane-wave PAW r²SCAN, at a cutoff of 540 eV, with no spin–orbit coupling, zero-point energy or entropy. The periodic cell has 179 sites and one guest for every 0.88 nm² of the interface, 10.1 Å from its images. Its size is fixed, and its second interface, whose atoms are held, is 16.6 Å away across the NiSi2. The learned potential PET-MAD proposed forms at the interface from 40 starts. r²SCAN relaxed 7 of those forms, mostly the likeliest to be lowest. The perfect crystal, in a cell of 96 sites, was searched likewise. Throughout, the perfect crystal included, the guest replaces one Ni atom. It may prefer another sort of site, which isn't compared here. A guest beside a vacancy wasn't tried, and a large one may lie lower there. Nor was it tried on the sites of the SiO2 or inside that, where it may lie lower. Relaxations ran to 0.015 eV/Å, looser than the program's default, on 4 k-points with a Gaussian smearing of 0.25 eV. Each energy is a single point on 24 k-points, at a smearing of 0.15 eV, with a search for lower electronic states, extrapolated to no smearing. In those the program solves a few k-points and interpolates to the rest, which isn't its default, and the search's trials take a coarser mesh. The other cells' meshes are about as dense. The other methods are such single points on r²SCAN's lowest structures, scaled to their own volume of NiSi2: PBEsol (510 eV, lengths × 1.0007) and RPBE (510 eV, lengths × 1.0174). Neighbours are an element's atoms up to 1.25 times as far as its nearest. A segregation energy is a form's energy less that of the guest's lowest form in the perfect crystal, so a negative one means that the interface binds it. Whether the guest would dissolve or precipitate isn't tested.", "known_errors": "In our tests on 6 cases at interfaces, twice the area moved the lowest segregation energy by 0.04 eV on average (8% of the mean size, and at most 0.11 eV), and the change in the work of separation by 0.07 eV on average (8% of the mean size, and at most 0.18 eV). Harder searches on other potentials found a form over 0.05 eV lower, in the bulk or at the interface, in none of 20 random cases, and on the faces in 4 of 20. None of those tests had a compound wire or SiO2. ", "lab_check": "Too few measurements could be compared to pass or fail our segregation energies at interfaces. Against the only one, a loosely measured enthalpy at Al's interface with Al₂O₃, r²SCAN bound the guest too weakly, by 57% of the measured size.", "clean_interface": {"method": "r²SCAN", "surface_cells_of_wire_and_partner": [7, 4], "angle_between_their_shortest_lattice_vectors_deg": 19.1, "wire_strain_percent": 0, "partner_principal_strains_percent": [2.4, 2.4], "wire_thickness_A": 16.6, "partner_thickness_A": 10.9, "wire_atoms_in_a_full_layer": 21, "wire_atoms_added_at_the_interface": 6, "wires_outer_layers": [{"atoms": 27, "spacing_from_the_partners_first_layer_A": 3.17}], "pairs_across_the_interface": {"Ni-O": {"shortest_A": 3.16}, "Ni-Si": {"shortest_A": 3.82}, "Si-O": {"shortest_A": 1.61, "within_2.12_A": {"pairs_per_nm2": 9.1, "mean_A": 1.64}}, "Si-Si": {"shortest_A": 3.04}}, "a_layer_of_the_wire": "It has 3 planes, over which its values are means. The outermost plane is 1.77 Å from the partner's first layer.", "work_of_separation_J_m2": 5.64, "parted_face": "The faces keep the interface's own arrangement or number of atoms, so they aren't both perfect.", "work_of_adhesion_against_a_perfect_face_J_m2": 4.92, "work_of_parting_one_layer_within_the_wire_J_m2": 2.64, "bonds_that_the_partners_bare_face_formed_A": {"O-O": [1.61, 1.61, 1.61, 1.62]}, "partner": "Every layer of it has distorted, by 0.22 to 0.83 Å.", "found_by": "learned potentials' searches over translations and the number of the wire's formula units, with the lowest forms relaxed in r²SCAN. The orientation and termination were chosen, and the interface was kept sharp.", "antisites": "The clean interface already has Ni on a site of the crystal's Si (4.9 Å from the plane). Sites here are named by their atoms in the clean cell. So a guest or vacancy in such an atom's place is really on the other sublattice, and its binding includes that antisite's removal, while the other element in its place restores the crystal's order."}, "in_the_perfect_crystal": [{"form": "in place of Ni", "r²SCAN": {"site_without_the_guest": {"neighbours": "8 Si at a mean 2.33 Å", "Voronoi_volume_A3": 11.0}, "guest_to_neighbours_A": {"Si": [2.47, 2.47, 2.47, 2.47, 2.47, 2.47, 2.47, 2.47]}, "guest_Voronoi_volume_A3": 13.0, "largest_move_of_the_host_A": 0.14, "guest_Bader_charge_e": 2.19}}], "at_the_interface": [{"form": "in place of Ni, 1.3 Å from the plane", "such_places_per_nm2": 1.14, "r²SCAN": {"site_without_the_guest": {"neighbours": "6 Si at a mean 2.35 Å and 3 Ni at a mean 2.62 Å", "Voronoi_volume_A3": 13.1}, "guest_to_neighbours_A": {"Si": [2.4, 2.52, 2.55, 2.56, 2.66, 2.99], "Ni": [2.45, 2.58, 2.8], "O": [2.95, 3.19, 3.46, 3.65]}, "guest_Voronoi_volume_A3": 15.9, "largest_move_of_the_host_A": 0.94, "guest_Bader_charge_e": 1.96, "segregation_energy_eV": -1.64}}, {"form": "in place of Ni, 2.3 Å from the plane", "such_places_per_nm2": 1.14, "r²SCAN": {"site_without_the_guest": {"neighbours": "7 Si at a mean 2.32 Å", "Voronoi_volume_A3": 13.2}, "guest_off_that_site_A": 0.6, "guest_to_neighbours_A": {"Si": [2.42, 2.42, 2.44, 2.6, 2.67, 2.68, 2.73]}, "guest_Voronoi_volume_A3": 18.0, "largest_move_of_the_host_A": 0.41, "guest_Bader_charge_e": 1.91, "segregation_energy_eV": -0.66}}, {"form": "in place of Ni, 2.9 Å from the plane (the roomiest site)", "such_places_per_nm2": 1.14, "r²SCAN": {"site_without_the_guest": {"neighbours": "7 Si at a mean 2.33 Å", "Voronoi_volume_A3": 13.3}, "guest_off_that_site_A": 0.53, "guest_to_neighbours_A": {"Si": [2.38, 2.42, 2.5, 2.6, 2.6, 2.69, 2.72]}, "guest_Voronoi_volume_A3": 17.6, "largest_move_of_the_host_A": 0.33, "guest_Bader_charge_e": 1.94, "segregation_energy_eV": -0.64}}, {"form": "in place of Ni, 2.9 Å from the plane", "such_places_per_nm2": 1.14, "r²SCAN": {"site_without_the_guest": {"neighbours": "7 Si at a mean 2.32 Å", "Voronoi_volume_A3": 12.5}, "guest_off_that_site_A": 0.52, "guest_to_neighbours_A": {"Si": [2.46, 2.48, 2.49, 2.56, 2.58, 2.6, 2.64], "O": [3.34, 4.11]}, "guest_Voronoi_volume_A3": 16.1, "largest_move_of_the_host_A": 0.46, "guest_Bader_charge_e": 1.87, "segregation_energy_eV": -0.47}}, {"form": "off its site, 1.1 Å from the plane, with one Ni site left empty 2.5 Å away", "such_places_per_nm2": 1.14, "r²SCAN": {"site_without_the_guest": {"neighbours": "7 Si at a mean 2.34 Å and 2 Ni at a mean 2.56 Å", "Voronoi_volume_A3": 11.5}, "guest_off_that_site_A": 2.46, "guest_to_neighbours_A": {"Si": [2.42, 2.58, 2.6, 2.64, 2.64], "Ni": [2.53, 2.97], "O": [3.22, 3.24, 3.55, 3.89]}, "guest_Voronoi_volume_A3": 18.4, "largest_move_of_the_host_A": 0.41, "guest_Bader_charge_e": 1.54, "segregation_energy_eV": -0.39}}, {"form": "in place of Ni, 2.9 Å from the plane", "such_places_per_nm2": 1.14, "r²SCAN": {"site_without_the_guest": {"neighbours": "7 Si at a mean 2.33 Å and 1 Ni at a mean 2.72 Å", "Voronoi_volume_A3": 12.3}, "guest_off_that_site_A": 0.39, "guest_to_neighbours_A": {"Ni": [2.42], "Si": [2.49, 2.49, 2.51, 2.55, 2.56, 2.56, 2.69]}, "guest_Voronoi_volume_A3": 15.1, "largest_move_of_the_host_A": 0.37, "guest_Bader_charge_e": 1.94, "segregation_energy_eV": -0.28}}, {"form": "in place of Ni, 3.0 Å from the plane (the tightest site)", "such_places_per_nm2": 1.14, "r²SCAN": {"site_without_the_guest": {"neighbours": "8 Si at a mean 2.33 Å", "Voronoi_volume_A3": 11.1}, "guest_to_neighbours_A": {"Si": [2.43, 2.46, 2.47, 2.48, 2.48, 2.51, 2.53, 2.54]}, "guest_Voronoi_volume_A3": 13.6, "largest_move_of_the_host_A": 0.28, "guest_Bader_charge_e": 2.02, "segregation_energy_eV": 0.2}}], "lowest_form": {"segregation_energy_eV": {"r²SCAN": -1.64, "PBEsol": -1.5, "RPBE": -1.22}, "agreement": "The methods agree on the sign. In r²SCAN, PBEsol and RPBE the interface binds the guest. They span 0.42 eV, or 26% of the largest."}, "cohesion": {"method": "The cell is parted between its two materials by 13 Å of vacuum, with a dipole correction, and relaxed. The change in the work of separation is the guest's energy on the faces less that in its lowest form at the interface (Rice and Wang's measure), so a positive one strengthens it and a negative one embrittles it. This is ideal brittle parting, with no plasticity, and it matters only as far as the guest gathers there. r²SCAN relaxed 1 of the potential's forms on the faces. The two materials stay joined at the cell's second interface.", "lab_check": "This sort missed its lab check, of the sign of a guest's effect on adhesion. With the guest in the lowest form that counted on either face, r²SCAN (in some cases r²SCAN+rVV10) had the right sign in 12 of 13 cases where it lowers a measured adhesion, and in 6 of 11 where it raises one (3 of 11 before we found values on oxides' faces unsound, and stopped counting them). With the guest kept on the wire's face those were 9 of 13 and 9 of 11. Most of the measurements are loose, and a bare face can be far more reactive than a real one.", "doubts": ["The bare oxygen-rich face is far more reactive than a real one, and the lowest way of pairing its oxygens wasn't searched for."], "with_the_guest_on_the_face_of_the_wire": {"form": "in place of Ni, in the outermost plane of the face of NiSi2", "r²SCAN": {"site_without_the_guest": {"neighbours": "6 Si at a mean 2.39 Å and 3 Ni at a mean 2.56 Å", "Voronoi_volume_A3": 14.8}, "guest_off_that_site_A": 1.31, "guest_to_neighbours_A": {"Si": [2.47, 2.52, 2.6, 2.61, 2.72], "Ni": [2.69]}, "largest_move_of_the_host_A": 0.32, "guest_Bader_charge_e": 1.76, "change_in_work_function_eV": -0.44, "segregation_energy_eV": -3.04}, "change_in_work_of_separation_eV_per_guest": {"r²SCAN": -1.4, "PBEsol": -1.28, "RPBE": -1.2}, "at_this_coverage": {"r²SCAN": {"J_m2": -0.26, "percent_of_the_clean_work": -4.5}}, "agreement": "The methods agree on the sign. In r²SCAN, PBEsol and RPBE it lowers the work of this parting, which may not be the easiest. They span 0.20 eV, or 14% of the largest."}, "with_the_guest_on_the_face_of_the_other_material": "No value is given. That parting may be the easier one.", "notes_on_the_results": {"doubts": ["The clean NiSi2 parts more easily within itself, so this isn't where the joint would break, and its own atoms may also gain by staying on the other face."]}}, "structure": {"about": "The lowest form at the interface, relaxed in r²SCAN, in Å, from the guest outwards. The interface is normal to z.", "cell": [[9.52, 3.298, 0.0], [-7.616, 6.596, 0.0], [-0.195, -0.336, 27.53]], "atoms": "Al 0.00 0.00 0.00; Si -0.60 -1.89 1.34; Ni -0.07 2.15 -1.17; Si 2.01 1.19 -0.96; Si -0.17 -2.37 -0.93; Si -2.11 1.14 -0.90; Ni 1.69 -0.99 -1.69; Si -0.12 0.22 -2.65; Ni -1.94 -1.00 -1.75; O 0.85 1.97 2.03; Si -0.13 2.82 1.00; O 2.32 -0.37 2.15; O -2.09 -1.85 2.04; Si 1.62 0.86 2.97; O 0.34 -2.88 2.23; O -1.51 3.07 1.85; Si 3.66 -0.66 1.20; O 0.56 0.12 3.93; O -3.74 0.29 1.93; Si 3.92 1.57 0.45; Si -3.01 -0.81 2.89; Si 3.71 -2.02 -0.82; Si 1.65 3.22 -2.44; Si 1.84 -3.23 -2.32; Ni -0.07 2.24 -3.80; Si -1.76 3.30 -2.41; O -2.09 0.01 3.94; Si 3.76 -0.05 -2.42; Si 1.79 -1.06 -3.97; Si -3.80 -2.17 -1.03; Si -1.93 -3.28 -2.45; Si 0.02 4.51 -0.70; Si -3.86 0.10 -2.44; Si -1.95 -1.09 -4.02; Ni 3.79 2.22 -1.86; Ni -3.81 2.36 -1.69; Ni -0.03 -4.48 -1.75; Ni -0.08 -0.07 -4.90; Si -0.75 -0.11 4.85; O 2.75 1.67 3.79; Si 0.67 -4.19 3.10; Si -5.23 0.44 1.24; O 4.87 -1.17 2.17; O -4.13 -1.71 3.66; O -0.72 -1.58 5.52; Si 1.74 1.18 -5.46; Si -5.69 1.15 -0.98; Si -1.88 1.21 -5.47; O 1.55 -3.68 4.36; Si -0.06 -4.38 -4.00; Si -0.08 -2.22 -5.52; Si -3.86 2.27 -3.96; Si 3.77 2.25 -4.08; Ni 1.83 -3.25 -4.72; Ni 3.70 0.04 -4.75; Ni 5.73 -1.08 -1.71; Ni -3.81 0.06 -4.77; O -0.75 1.04 5.98; Ni -1.98 -3.30 -4.78; Ni 1.93 3.37 -4.81; O 4.00 -3.25 3.44; Ni -2.06 3.38 -4.81; O 0.63 3.28 5.48; Si 4.12 1.73 4.66; Si 3.06 -3.27 4.76; O 3.04 -1.83 5.49; Si 5.34 -2.54 2.89; O -6.13 1.29 2.28; Si -0.07 4.31 -5.44; Si 3.70 -2.14 -5.51; Si 5.63 -1.08 -3.98; Si -0.08 2.36 6.62; Si -3.88 -2.17 -5.48; O 4.06 0.57 5.76; Si -0.09 0.05 -7.13; Si -1.28 -2.71 6.54; O -1.81 -4.01 5.75; O -3.99 2.20 5.76; Si 3.52 -0.72 6.57; O -5.23 -0.14 5.38; O 6.31 -2.17 4.11; O 2.25 -0.36 7.52; Si 3.69 0.06 -7.05; Si 1.82 -3.25 -7.05; Si -4.65 0.91 6.47; Si -5.74 1.16 -5.49; O 1.00 1.92 7.73; O -1.26 3.24 7.24; Si 1.82 3.34 -7.09; Si -1.98 -3.29 -7.07; Si -3.86 0.07 -7.06; O -2.56 -2.16 7.35; Si -2.00 3.35 -7.08; O -3.45 0.30 7.36; Ni -0.08 -2.17 -7.84; O -0.06 -3.16 7.50; Ni 1.82 1.14 -7.88; Ni -1.99 1.17 -7.88; Si 1.54 0.65 8.57; Si -1.99 -1.06 -8.58; Si 1.80 -1.06 -8.64; O 4.73 -1.27 7.46; Si -0.09 2.24 -8.64; Si -3.21 -1.01 8.28; Ni 3.71 -2.14 -7.85; Ni -3.90 -2.15 -7.80; Ni -0.09 4.43 -7.86; O -8.31 1.69 3.56; Si 7.78 -1.95 4.74; O 0.29 -0.03 9.33; Si 0.82 -4.27 8.29; O -5.94 1.37 7.32; Si 3.74 2.26 -8.58; Si -0.09 -4.35 -8.60; Si -3.90 2.26 -8.63; O -2.19 -0.81 9.51; Ni -5.79 1.16 -7.82; O 1.86 -3.43 9.20; O -4.69 -1.35 8.84; O -3.06 3.27 9.06; O 2.58 1.08 9.72; Si 5.58 -2.38 8.26; Si 5.61 -1.04 -8.59; Si -0.93 -0.28 10.35; Si -0.10 -2.14 -10.17; Si 1.82 1.14 -10.21; Si -2.02 1.18 -10.21; Si 3.70 -2.13 -10.19; Si 3.95 1.79 10.19; Si -3.89 -2.14 -10.14; Si 3.27 -3.49 10.00; Ni -2.00 -1.04 -10.87; Si -0.11 4.45 -10.20; Ni 1.80 -1.08 -10.96; Ni -0.09 2.23 -10.97; O -1.05 -3.51 10.62; O -1.49 1.01 11.17; O 6.68 -1.60 9.16; O -0.46 -1.30 11.57; Ni -0.11 -4.32 -10.89; O -4.29 1.69 10.78; Ni 3.75 2.27 -10.88; Si -0.11 0.01 -11.75; Si -5.81 1.18 -10.16; O 3.32 -2.27 11.08; Ni -3.94 2.28 -10.93; O 0.16 3.91 11.22; O -7.81 1.31 9.06; O 4.88 0.85 11.14; Si 3.71 0.07 -11.67; Si 1.84 3.39 -11.64; Ni 5.61 -1.02 -10.90; Si -2.01 -3.22 -11.74; Si -2.02 3.37 -11.70; Si -3.89 0.08 -11.75; Si -0.54 -2.92 12.08; Si 1.76 -3.27 -11.88; O -6.00 -0.16 10.98; Si -2.17 0.99 12.69; Si 8.06 -1.65 10.01; Si 1.63 0.87 12.94; Si -5.26 0.98 11.94; Si 3.44 -2.43 12.72; Si -0.32 4.12 12.80; Si -2.01 -1.02 -13.29; Si -0.18 2.26 -13.35; Si 1.74 -1.15 -13.39; Ni -0.31 -0.28 13.55; Si 5.35 0.88 12.72; Ni 1.48 -3.70 13.31; Si -0.17 -4.35 -13.31; Si 3.74 2.32 -13.31; Ni 3.45 -0.28 13.65; Si -3.97 2.33 -13.33; Ni -4.04 -0.19 13.52; Ni 1.55 3.00 13.72; Ni -2.26 3.10 13.60; Ni -2.25 -3.51 13.54; Si 5.58 -0.98 -13.37"}, "run_times": ["relaxations with the learned potential PET-MAD, which propose the guest's sites, 3 runs (96 to 179 atoms): 63 to 523 s each on 16 vCPUs (AMD EPYC, Intel Xeon).", "r²SCAN relaxation, 12 runs (96 to 179 atoms): 119 to 1,021 s each on 8 vCPUs (AMD EPYC, AMD EPYC 9755, Intel Xeon).", "r²SCAN single point, with a search for lower electronic states, in the DFT code, 2 runs (96 atoms): 524 to 532 s each on 8 vCPUs (AMD EPYC, Intel Xeon).", "PBEsol stresses of the perfect crystal, for its lattice, in the DFT code (3 atoms): 6 s on 16 vCPUs (AMD EPYC).", "PBEsol single point, with a search for lower electronic states, in the DFT code, 2 runs (96 atoms): 288 to 367 s each on 8 vCPUs (Intel Xeon).", "RPBE stresses of the perfect crystal, for its lattice, in the DFT code (3 atoms): 6 s on 16 vCPUs (AMD EPYC).", "RPBE single point, with a search for lower electronic states, in the DFT code, 2 runs (96 atoms): 240 to 368 s each on 8 vCPUs (AMD EPYC, Intel Xeon).", "r²SCAN single point, with a search for lower electronic states, in the DFT code, 10 runs (179 atoms): 593 to 3,480 s each on 16 vCPUs (AMD EPYC, Intel Xeon).", "PBEsol single point, with a search for lower electronic states, in the DFT code, 4 runs (179 atoms): 354 to 620 s each on 16 vCPUs (AMD EPYC).", "RPBE single point, with a search for lower electronic states, in the DFT code, 4 runs (179 atoms): 359 to 592 s each on 16 vCPUs (AMD EPYC, Intel Xeon).", "r²SCAN relaxation, 3 runs (179 atoms): 273 to 675 s each on 16 vCPUs (AMD EPYC, Intel Xeon, Intel Xeon 6975P-C)."]}